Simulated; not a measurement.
{"material": "amorphous B₆₃Ca₃₇ oxide", "nominal_atomic_percent": {"B": 27.21, "Ca": 15.98, "O": 56.8}, "how_its_cells_were_made": "The learned potential PET-MAD-S 1.6 cooled 6 melts of about 100 atoms (starting temperature 2400 to 2800 K) at 65 to 77 K/ps, with its pressure corrected to DFT's, to 45% of their starting temperature, and then to 300 K in a few ps. VASP, in r²SCAN+rVV10 without spin, then relaxed each glass's atoms and volume at 0 K. Springs kept the hot anions from pairing. So fast a quench leaves more disorder than a real glass has, and the composition may really crystallise or unmix.", "cell": "Number 3 of 6. One cell's values scatter about the glass's.", "atoms_in_the_cell": {"B": 28, "Ca": 16, "O": 58}, "structure": {"method": "A learned potential's quench, last relaxed in r²SCAN+rVV10 by our DFT code.", "cubic_cell_side_angstrom": 10.709, "positions_angstrom": {"B": [[3.78, 8.25, 5.69], [10.03, 10.15, 0.68], [10.67, 10.3, 5.72], [3.24, 8.78, 3.44], [9.98, 4.57, 0.13], [5.69, 6.21, 3.13], [2.66, 7.3, 8.7], [6.4, 1.78, 10.56], [2.03, 1.86, 8.18], [8.1, 6.37, 3.18], [0.85, 5.34, 4.4], [5.55, 5.11, 5.19], [5.1, 6.93, 9.22], [9.44, 4.3, 3.34], [7.85, 0.82, 6.53], [0.9, 8.66, 7.52], [1.77, 7.15, 5.63], [0.19, 2.92, 9.42], [1.52, 5.0, 1.19], [8.0, 5.38, 5.57], [9.6, 9.12, 9.13], [8.77, 8.64, 2.33], [4.03, 1.65, 3.93], [5.43, 1.81, 2.1], [7.41, 9.3, 7.95], [5.87, 8.18, 7.31], [4.39, 10.52, 1.13], [5.59, 2.62, 8.92]], "Ca": [[7.02, 9.32, 0.37], [5.99, 9.76, 4.24], [0.59, 7.39, 2.25], [8.07, 4.44, 8.33], [2.4, 0.68, 5.8], [1.58, 1.64, 1.24], [9.23, 0.7, 3.65], [3.92, 10.11, 9.26], [3.22, 4.23, 3.24], [10.47, 3.08, 6.07], [3.99, 7.34, 1.16], [3.11, 4.54, 7.08], [8.75, 1.35, 9.12], [5.97, 2.48, 5.85], [6.77, 4.86, 0.87], [9.32, 7.67, 6.09]], "O": [[2.24, 8.83, 2.56], [1.34, 2.16, 9.4], [8.06, 10.55, 7.52], [5.23, 1.51, 9.66], [8.24, 8.91, 9.16], [4.97, 8.63, 6.21], [5.76, 6.46, 10.28], [8.01, 2.11, 6.98], [0.24, 5.39, 0.68], [10.56, 5.17, 3.48], [3.86, 7.59, 9.45], [9.07, 7.38, 2.77], [10.32, 0.46, 1.46], [7.43, 0.57, 5.26], [4.87, 9.39, 0.56], [3.29, 0.41, 0.69], [1.95, 3.76, 1.4], [8.79, 4.98, 10.42], [0.86, 7.58, 6.5], [4.51, 8.39, 3.18], [8.12, 6.37, 4.64], [5.0, 2.49, 3.21], [10.09, 3.16, 8.38], [2.3, 6.07, 8.46], [9.59, 8.91, 1.19], [6.84, 6.75, 2.56], [9.92, 9.48, 4.96], [6.0, 9.3, 8.33], [8.38, 4.97, 2.73], [4.54, 0.92, 4.95], [7.84, 9.51, 2.7], [1.47, 4.43, 5.13], [2.24, 6.05, 1.66], [0.79, 9.93, 6.81], [4.52, 4.26, 5.29], [2.81, 0.79, 8.07], [5.09, 3.23, 7.86], [5.25, 0.43, 2.11], [3.04, 9.12, 4.86], [0.07, 0.92, 5.38], [6.02, 2.49, 1.1], [10.41, 3.21, 10.7], [4.92, 5.46, 2.32], [5.54, 6.9, 7.9], [7.29, 8.29, 6.89], [6.82, 3.0, 9.6], [3.13, 7.06, 5.94], [6.79, 4.69, 5.75], [9.02, 5.18, 6.42], [2.08, 8.54, 8.34], [2.74, 1.84, 3.63], [7.33, 0.77, 10.68], [10.32, 8.43, 8.24], [1.28, 6.68, 4.42], [5.54, 6.28, 4.5], [1.83, 2.67, 7.1], [10.13, 10.13, 9.98], [9.41, 3.06, 3.82]]}}, "density": {"method": "The volume that VASP's r²SCAN+rVV10 gave after the learned potential's quench.", "known_error": "It was 4% from the measured density (root mean square) in 45 oxide glasses and dense films.", "g_per_cm3": 2.53}, "thermal_conductivity": {"method": "Calculated by the harmonic theory of Allen and Feldman, in r²SCAN+rVV10 without spin, by our plane-wave PAW DFT code. That relaxed the cell's atoms again at its volume, to 0.003 eV/Å, and found its force constants by perturbation theory, at 500 eV and Γ. They were interpolated to 4×4×4 wavevectors, with the long-ranged forces of the Born charges. A mode's diffusivity sums its couplings to the others by the heat flux, and we gave that sum's delta function a Gaussian's standard deviation of 1.5 meV, which is four spacings of the lower half of the modes. The modes have Bose–Einstein statistics, and the structure is frozen at every temperature. Anharmonicity, the long free paths of sound waves, any electrons' heat and a film's interfaces are left out.", "known_error": "It usually reads low, and it failed its check on films. For about 55 bulk oxide glasses at room temperature, it gave a median 0.8 of the measured value, and 0.65 to 1.1 for eight in ten. About a quarter of those were measured as diffusivities, which we multiplied by our own heat capacities. For 19 oxide and nitride films the median was 0.8 too, but that range was 0.5 to 1.6, and it predicted the changes between one laboratory's films no better than assuming none. In–Zn and In–Ga–Zn oxides read 0.45 to 0.75, and no oxide of Hf or Zr could be checked. Other temperatures are nearly unchecked, and the cold values can be much lower still, as Si₃N₄'s was at 100 K.", "cautions": ["Some of these results are doubtful; see the notes after them."], "at_300_k_w_per_m_k": 0.691, "along_x_y_and_z_at_300_k_w_per_m_k": [0.773, 0.615, 0.686], "by_temperature_w_per_m_k": {"100 K": 0.411, "150 K": 0.53, "200 K": 0.603, "250 K": 0.653, "300 K": 0.691, "400 K": 0.746, "500 K": 0.784, "600 K": 0.81}, "notes_on_the_results": {"cautions": ["In this cell, some interpolated modes away from Γ are imaginary, and are left out."]}}, "dielectric_response": {"method": "Perturbation theory in r²SCAN+rVV10 by our DFT code, on a shifted 2×2×2 mesh, with the ions' part from the harmonic modes at Γ. One soft mode can dominate that part in a cell.", "known_error": "These weren't themselves checked against measurements. In 356 oxide cells both constants were a median 2% above those of a method in VASP, whose static constant erred by about 25% against measured oxides. That one was 1.6 to 1.8 times too high for five of nine films with much La or Zr, and only 0.4 to 0.6 of the four highest measured constants, those of Nb₂O₅, SrTa₂O₆, LaLuO₃ and a bismuth borate.", "electronic_dielectric_constant": 2.6, "static_dielectric_constant": 8.1, "mean_born_charges_e": {"B": 2.12, "Ca": 2.36, "O": -1.67}}, "run_times": ["r²SCAN+rVV10 relaxation, perturbation theory with a field and Allen–Feldman sums in our DFT code (102 atoms): 341 s on 16 vCPUs (AMD EPYC)."]}